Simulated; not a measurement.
{"formula": "Ni6InAl", "space_group": "P4/mmm", "property": "magnetic ground state among collinear orders", "method": {"name": "r²SCAN", "program": "dft", "known_error": "On metals of V to Ni other than oxides and halides in our tests, it told rightly whether a magnet has a net moment or is an antiferromagnet in 82 of 96, made strong magnets' net moments 14% too large on average, and gave moments to 13 of 22 that have no magnetic order. Its competing phases and elements may have used any of our builds. Put on one zero, their energies agreed within 0.13 meV per atom in nine of ten, but about one magnetic run in fifty ended in another state."}, "notes": ["The moments are spins alone, and a site's is that within a sphere whose radius is about 0.4 of its atom's shortest bond.", "A label such as Ni1 counts that element's sites, in the structure's order.", "Moments that are too large can reverse the polarisation's sign, as they do in iron.", "In our tests r²SCAN made most magnetic metals' net moments too large, a few by over half. A weak moment can be several times too large, and even a large one may not be real."], "caution": "Some of these results are doubtful; see the notes after them.", "structure": {"cell": {"a": 3.621, "c": 7.203}, "sites": [["Ni", "1a", 0, 0, 0], ["Ni", "1b", 0, 0, 0.5], ["Ni", "4i", 0, 0.5, 0.2657], ["In", "1c", 0.5, 0.5, 0], ["Al", "1d", 0.5, 0.5, 0.5]], "relaxed_in": "r²SCAN", "starting_structure": "a calculated one from the Alexandria database"}, "values": {"magnetic_order": "ferromagnetic", "kind_of_order_is_decided_in_this_method": true, "net_moment_μB_per_formula_unit": 1.74, "magnetisation_T": 0.21, "site_moments_μB": {"Ni1": 0.22, "Ni2": 0.47, "Ni3": 0.35, "Al": -0.03}, "spin_polarisation_at_fermi_level_percent": -60, "list_of_orders": [{"order": "parallel spins", "energy_meV_per_magnetic_atom": 0}, {"order": "no moments", "energy_meV_per_magnetic_atom": 32}]}, "ground_state": {"method": "r²SCAN", "program": "dft", "energy_above_hull_meV_per_atom": 41}, "notes_on_the_results": {"notes": ["By their coarse meshes of k-points, the list's energies can be several meV off.", "The polarisation is averaged over about 0.1 eV, and is negative since it favours the minority spin.", "This is the lowest state found from 15 collinear starts. The list's distances and energies, per magnetic atom, are from rougher runs with fewer k-points, on the structure relaxed from parallel spins. With the full k-points, and relaxed only where that promised a gain, the best other state lies 32 meV per magnetic atom higher. The atoms that count as magnetic here are 5/6 of the Ni."]}}